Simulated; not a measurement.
{"formula": "Ba5Ag2Ga", "space_group": "I4/mcm", "property": "orbital make-up of the electronic states", "method": {"name": "r²SCAN, with Löwdin's projections of the states", "program": "our DFT code", "known_error": "In our tests on 61 crystals, our DFT code and VASP agreed within 0.05 eV on a centre and 1 point on a share nine times in ten, but another choice of orbitals often changes a share by 10 to 60% of itself, and typically moves a centre by 0.1 eV, or by 0.3 for an early metal's d and 0.7 for a metal's p."}, "notes": ["Our DFT code projects the states on free atoms' orbitals, made orthogonal by Löwdin's method, and our own script averages over energy, so counts and shares are approximate.", "A shell's centre is the mean energy of the middle 80% of its filled states, over all its element's atoms, and its marks are the means around their 10% and 90% points. Its count includes its share of the bonds, so a formally empty shell has one too.", "Energies are from the Fermi level, and states are counted down to −12 eV, or −17 for Ba 5p, Ga 4s and Ga 4p. A shell may have gaps between its marks, so its centre is a mean and needn't be a level. Weight in a distant band can pull a mark far out, and the centre too.", "Densities of states are of both spins, and are converged to about 5%, except beside narrow peaks and in dips. Those at the Fermi level are averaged over about 0.1 eV, so beside a steep edge they take in its tail.", "The rest of the states lies in shells that aren't named, such as most elements' outer s, or in no orbital, as between the atoms. Most metals' empty p shells aren't projected on, so their neighbours' counts and shares take in part of that weight.", "The empty d shell of Ba is projected on for the shares, and not for the counts.", "The d shell of Ba is wide enough to take in part of the neighbours' states, so its weight at the Fermi level can be too high.", "These states are calculated without spin–orbit coupling, which would split Ba 5p."], "caution": "The crystal's structure or ground state is in some doubt; see the notes after the results.", "values": {"filled_shells": {"Ba 5p": {"electrons_per_atom": 6.0, "centre_eV": -14.57, "lower_mark_eV": -14.9, "upper_mark_eV": -14.3}, "Ag 4d": {"electrons_per_atom": 9.9, "centre_eV": -5.04, "lower_mark_eV": -5.5, "upper_mark_eV": -4.7}, "Ga 4s": {"electrons_per_atom": 1.7, "centre_eV": -5.43, "lower_mark_eV": -5.6, "upper_mark_eV": -4.2}, "Ga 4p": {"electrons_per_atom": 3.4, "centre_eV": -0.79, "lower_mark_eV": -2.3, "upper_mark_eV": -0.2}}, "states_at_the_fermi_level_per_eV_per_atom": 0.77, "mean_states_per_eV_per_atom_in_ranges_from_the_fermi_level": {"−1.5 to 0 eV": 0.7, "−0.3 to 0 eV": 0.69, "0 to 0.3 eV": 1.22, "0 to 1.5 eV": 1.39}, "shares_at_the_fermi_level_percent": {"Ba 5d": 62, "Ga 4p": 19, "Ag 4d": 1, "the rest": 18}, "states_at_the_fermi_level_per_eV_per_atom_of_its_element": {"Ba 5d": 0.76, "Ag 4d": 0.024, "Ga 4s": 0.023, "Ga 4p": 1.18}}, "structure": {"cell": {"a": 8.897, "c": 16.371}, "sites": [["Ba", "4c", 0, 0, 0], ["Ba", "16l", 0.1757, 0.6757, 0.1461], ["Ag", "8h", 0.3875, 0.8875, 0], ["Ga", "4a", 0, 0, 0.25]], "relaxed_in": "r²SCAN", "starting_structure": "a calculated one from the Alexandria database"}, "ground_state": {"method": "r²SCAN", "program": "our DFT code", "energy_above_hull_meV_per_atom": 23, "magnetic_order": "ferromagnetic", "kind_of_order_is_decided_in_this_method": false}, "notes_on_the_results": {"notes": ["Within 1.5 eV of the Fermi level the density of states, per eV and atom and averaged over about 0.1 eV, is highest (1.82) at +1.30 eV. Within 1.5 eV of the Fermi level it is lowest (0.38) at −1.20 eV.", "The remaining notes are on the crystal's structure and ground state.", "The magnetic order is undecided, since no order with opposed spins was tried. DFT often gives a metal weak moments that the real one lacks, so this one's may not be real."]}, "run_times": {"this_property": ["Our DFT code, r²SCAN single point with density of states, 2 runs (16 atoms, 5×5×5 k-mesh, 9×9×9 k-mesh for the density of states, spin-polarised): 2.7 to 3.2 min each on 16 vCPUs (AMD EPYC).", "Of these, the runs added for the analysis of the shells (methods run: r²SCAN) used 51 vCPU-minutes.", "Of these, the runs added for the analysis of the Fermi level (methods run: r²SCAN) used 43 vCPU-minutes.", "A calculation may also rest on runs that weren't added for it."]}}